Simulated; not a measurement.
{"formula": "NiPd2Sn4", "space_group": "R-3m", "property": "Mössbauer parameters", "of": {"nucleus": "119Sn"}, "method": {"name": "r²SCAN", "program": "dft", "known_error": "In our tests its isomer shifts missed 27 measured ones by 0.12 mm/s on average, and its splittings were typically a quarter off, and too large for tin(II)."}, "notes": ["The parameters are for atoms at rest. Velocities are for the γ ray of 23.87 keV. The splitting has the sign of eQVzz, for the excited level's tabulated quadrupole moment Q of −132 mb (Stone, IAEA, INDC(NDS)-0833, 2021). A site's number counts its element's sites in the structure's order.", "The isomer shift is against CaSnO₃ or SnO₂, from the density at the nucleus by a straight line that is fitted to the measured shifts of 27 sites. How well it ranks similar crystals hasn't been tested.", "Spin–orbit coupling is left out, which can move the gradients at and beside Sn. In our tests it moved some heavy elements' by next to nothing, and Bi's in Bi₂Se₃ by over half."], "structure": {"cell": {"a": 4.21, "c": 27.664}, "sites": [["Ni", "3a", 0, 0, 0], ["Pd", "6c", 0, 0, 0.0938], ["Sn", "6c", 0, 0, 0.1995], ["Sn", "6c", 0, 0, 0.3739]], "relaxed_in": "r²SCAN", "starting_structure": "a calculated one from the Alexandria database"}, "values": {"sites": {"Sn1": {"isomer_shift_mm_per_s": 2.11, "quadrupole_splitting_mm_per_s": -0.41, "Vzz_1e21_V_per_m2": 4.91, "asymmetry": 0, "Vzz_axis": "along c (towards a neighbouring Pd)"}, "Sn2": {"isomer_shift_mm_per_s": 1.95, "quadrupole_splitting_mm_per_s": -1.1, "Vzz_1e21_V_per_m2": 13.2, "asymmetry": 0, "Vzz_axis": "along c"}}, "mean_isomer_shift_mm_per_s": 2.03}, "ground_state": {"method": "r²SCAN", "program": "dft", "energy_above_hull_meV_per_atom": 34, "magnetic_order": "none"}, "notes_on_the_results": {"notes": ["By Löwdin's projections, Sn1's valence shell holds 1.46 s and 2.52 p electrons, of which the p orbital along the axis of Vzz holds 0.83 electrons, and the two across it 0.85 each on average; Sn2's valence shell holds 1.51 s and 2.65 p electrons, of which the p orbital along the axis of Vzz holds 0.78 electrons, and the two across it 0.93 each on average. These counts move charge from anions to cations, so they compare only between sites with like neighbours, and to about 0.03 electron. In our tests an imbalance of under 0.2 electron followed the gradient poorly. In a few test crystals an s electron was worth about +3.6 mm/s of shift, and a p electron −0.4."]}, "run_times": {"this_property": ["r²SCAN single point with electric field gradients (7 atoms, 3,267 k-points): 16 s on 16 vCPUs (AMD EPYC).", "r²SCAN single point with electric field gradients (7 atoms, 1,350 k-points): 20 s on 4 vCPUs (AMD EPYC).", "r²SCAN single point (7 atoms, 722 k-points): 19 s on 4 vCPUs (AMD EPYC).", "Together these used 6.9 vCPU-minutes."]}}